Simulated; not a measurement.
{"formula": "WCo3", "space_group": "P6_3/mmc", "property": "dilute substitutional solute", "of": {"solute": "Sn"}, "method": {"name": "r²SCAN supercell, relaxed in a fixed cell and corrected for its strain", "program": "dft", "known_error": "In pure non-magnetic metals, plain r²SCAN missed 22 measured heats of solution by 0.13 eV on average and up to 0.5, 32 changes of volume by 0.6 Å³ and up to 3.8, with transition metals' the worst, and 18 bindings with a vacancy by 0.07 eV and up to 0.2, and all three heats at saturation were 0.3 to 0.7 eV too high; no compound was checked; no magnet was checked in this functional."}, "notes": ["One atom of Sn took the place of one of W or Co in an antiferromagnetic supercell of 64 atoms that repeats every 9.7 Å, and the atoms were relaxed in the fixed cell. Each of three unlike sites was calculated.", "The values leave out spin–orbit coupling.", "The remaining notes are on the crystal's structure and ground state.", "r²SCAN puts the magnetic metals Cr, Fe and Co too low in energy beside many of their compounds, so one that has been made can seem unstable, most of all where that element is among its competing phases.", "A non-collinear magnetic order, of which none was calculated, may be lower.", "r²SCAN can give a metal moments that are too large, or that the real one lacks, and can choose the wrong order."], "caution": "The crystal's structure or ground state is in some doubt; see the notes after the results.", "values": {"replaces": "W", "heat_of_solution_from_its_element_eV": 1.05, "chemical_potential_of_the_replaced_atom_for_that_heat_from_its_element_eV": 0.0, "heat_of_solution_at_saturation_eV": 1.05, "change_of_volume_Å3_per_solute_atom": 4.6}, "structure": {"cell": {"a": 5.071, "c": 4.131}, "sites": [["W", "2c", "1/3", "2/3", 0.25], ["Co", "6h", 0.8373, 0.6746, 0.25]], "relaxed_in": "r²SCAN", "starting_structure": "a measured one from the Crystallography Open Database"}, "ground_state": {"method": "r²SCAN", "program": "dft", "energy_above_hull_meV_per_atom": 88, "magnetic_order": "antiferromagnetic"}, "notes_on_the_results": {"notes": ["Its heat of solution on W is 1.05 eV, counted from grey Sn (space group Fd-3m). By these energies the host lies above a mixture of other phases, and so can't grow in equilibrium. The conditions that those would set stand in for its growth, with a chemical potential, counted from the element at 0 K, of 0.00 eV for W. The heat would be 1.59 eV on Co and 1.61 eV on Co. None of the compounds of Sn that were calculated would form first in that growth, so the heat at saturation is the same. The higher the heat at saturation, the less dissolves. The host lies 88 meV per atom above its competing phases of other formulas, and is taken as level with them for the chemical potentials, which is a convention: setting them by the host and some of those phases could move a heat by many times that much. r²SCAN puts grey tin about 0.1 eV too low beside the metal, which raises a heat that is counted from it.", "With the Sn on W, relaxing moves the nearest atoms: 12 Co by 0.05 Å outwards. The Sn stays on the site, and as nearest neighbours has 12 Co at 2.58 to 2.60 Å. By the cell's stress and the host's bulk modulus, each atom of Sn would swell the crystal by 4.6 Å³, or 40% of a mean atom's volume. For the fixed cell's strain, 0.01 eV has been taken off its energy there. The Sn itself has next to no moment. The cell has a net moment of 0.15 μB.", "On Co the Sn would change the volume by +9.4 Å³, and has 8 Co at 2.50 to 2.66 Å and 4 W at 2.70 to 2.76 Å. On Co it would change the volume by +10.0 Å³, and has 8 Co at 2.50 to 2.68 Å and 4 W at 2.68 to 2.77 Å.", "No site between the atoms was calculated. Each cell was relaxed again after the Sn had been pushed 0.3 Å off its place, so that no symmetry could hold it. That gained no more than 0.02 eV. A lower form may still have been missed. Zero-point motion and the entropy of vibrations are left out.", "The remaining notes are on the crystal's structure and ground state.", "In its magnetic order, a distortion strains the crystal by up to 0.6% and shifts atoms by up to 0.01 Å, which is averaged out in the structure that is given."]}, "run_times": {"this_property": ["Choice of a supercell: 3 s on 16 vCPUs (AMD EPYC).", "r²SCAN single point, 3 runs (16 atoms, 864 k-points, spin-polarised): 26 to 31 s each on 16 vCPUs (AMD EPYC), summing to 86 s.", "r²SCAN single point, 3 runs (64 atoms, 6×6×6 k-mesh, spin-polarised): 5.7 to 7.0 min each on 32 vCPUs (AMD EPYC), summing to 19 min.", "r²SCAN relaxation in a fixed cell, 9 runs (64 atoms, 3×3×3 k-mesh, spin-polarised): from 2.7 min to 6.1 min (both of those: 5 steps) on 16 vCPUs (AMD EPYC), summing to 36 min.", "Together these used 20 vCPU-hours.", "Its runs, timed or not, include those on the perfect crystal, but not any shared ones behind its elements' energies and its competing phases."]}}